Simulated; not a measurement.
{"formula": "MgSiO3", "space_group": "Pbca", "property": "Seebeck coefficient against doping and temperature", "of": {"carriers": "holes"}, "method": {"name": "Boltzmann equation at a constant relaxation time, on HSE06's bands without spin–orbit coupling, as our own script fitted them to its levels and r²SCAN's", "program": "The DFT code and BoltzTraP2 26.3.1", "known_error": "In our only tests with gaps over 1 eV in r²SCAN, on three oxides and TiCoSb, whose gaps reach 2.2 eV, it fell short of all 14 measured coefficients, typically by a third. Those tests were with spin–orbit coupling. Our checks add no k-points between the lines that a note describes, so a value can occasionally be off by several times what they show, above all where many bands cross near an edge, as in a supercell."}, "notes": ["Each mass is that of one parabolic band with as many holes and the same conductivity or Seebeck coefficient.", "The values without an axis are for grains of all orientations side by side.", "While one sign of carrier conducts, the coefficient depends on how the relaxation time changes with energy, and not on its length. The second set of values has scattering in proportion to the density of states, which in doped crystals missed measurements by more, nearly always falling short, and sometimes had the wrong sign.", "Doping only moves the Fermi level in the static crystal's bands, which is crude at 10²¹ per cm³. Phonon drag and polarons are left out, and whether the crystal can be so doped or so heated isn't calculated.", "The remaining notes are on the crystal's structure and ground state.", "The gap in r²SCAN is typically 20 to 30% too narrow, by our tests."], "caution": "Some of these results are doubtful; see the notes after them.", "values": {"net_doping_per_cm3": [1e+18, 1e+19, 1e+20, 1e+21], "seebeck_coefficient_microvolt_per_K": {"300 K": [724, 526, 328, 133], "600 K": [773, 574, 376, 175], "900 K": [798, 599, 401, 200]}, "seebeck_coefficient_with_scattering_by_density_of_states_microvolt_per_K": {"300 K": [707, 509, 311, 120], "600 K": [759, 561, 362, 162], "900 K": [785, 586, 388, 187]}, "seebeck_coefficient_by_axis_microvolt_per_K": {"a": {"300 K": [720, 521, 323, 127], "600 K": [764, 565, 367, 165], "900 K": [785, 587, 388, 186]}, "b": {"300 K": [null, null, null, null], "600 K": [null, null, null, null], "900 K": [null, null, null, null]}, "c": {"300 K": [737, 539, 342, 157], "600 K": [799, 600, 402, 204], "900 K": [825, 627, 428, 229]}}, "conductivity_over_relaxation_time_1e18_per_ohm_m_s": {"300 K": [0.0045, 0.045, 0.44, 4.0], "600 K": [0.0032, 0.032, 0.32, 2.9], "900 K": [0.0024, 0.024, 0.24, 2.2]}, "conductivity_over_relaxation_time_by_axis_1e18_per_ohm_m_s": {"a": {"300 K": [0.01, 0.1, 1.0, 8.9], "600 K": [0.0071, 0.071, 0.7, 6.2], "900 K": [0.0049, 0.049, 0.49, 4.4]}, "b": {"300 K": [null, null, null, null], "600 K": [null, null, null, null], "900 K": [null, null, null, null]}, "c": {"300 K": [0.0015, 0.015, 0.15, 1.4], "600 K": [0.0013, 0.013, 0.13, 1.2], "900 K": [0.0011, 0.011, 0.11, 1.0]}}, "fermi_level_below_the_valence_band_top_eV": {"300 K": [-0.17, -0.11, -0.05, 0.03], "600 K": [-0.38, -0.26, -0.14, -0.01], "900 K": [-0.61, -0.43, -0.25, -0.06]}, "conductivity_mass_in_electron_masses": {"300 K": [6.3, 6.3, 6.4, 7.1], "600 K": [8.7, 8.7, 8.8, 9.7], "900 K": [12, 12, 12, 13]}, "seebeck_mass_in_electron_masses": {"300 K": [6.0, 6.0, 5.9, 5.2], "600 K": [4.3, 4.3, 4.3, 3.9], "900 K": [3.5, 3.5, 3.5, 3.2]}, "highest_power_factor_over_relaxation_time_1e10_W_per_m_K2_s": {"300 K": 7.7, "600 K": 9.1, "900 K": 8.6}, "doping_at_that_power_factor_per_cm3": {"300 K": 6e+20, "600 K": 8e+20, "900 K": 1e+21}, "seebeck_coefficient_at_that_power_factor_microvolt_per_K": {"300 K": 178, "600 K": 192, "900 K": 200}, "gap_of_these_bands_eV": 6.76}, "structure": {"cell": {"a": 5.174, "b": 18.238, "c": 8.811}, "sites": [["Mg", "8c", 0.1359, 0.1241, 0.1543], ["Mg", "8c", 0.143, 0.1232, 0.5128], ["Si", "8c", 0.0497, 0.7284, 0.6582], ["Si", "8c", 0.2004, 0.0265, 0.8373], ["O", "8c", 0.0327, 0.6833, 0.1596], ["O", "8c", 0.0412, 0.6889, 0.4973], ["O", "8c", 0.1062, 0.5525, 0.6939], ["O", "8c", 0.1674, 0.1969, 0.7213], ["O", "8c", 0.1882, 0.5674, 0.9827], ["O", "8c", 0.1987, 0.5623, 0.3402]], "relaxed_in": "r²SCAN", "starting_structure": "a measured one from the Crystallography Open Database"}, "ground_state": {"method": "r²SCAN", "program": "dft", "energy_above_hull_meV_per_atom": 0, "magnetic_order": "none"}, "notes_on_the_results": {"notes": ["The holes are so heavy that they may hop rather than move in bands, which the calculation assumes.", "The bands are r²SCAN's, corrected by a fit to HSE06's own levels at 34 k-points. Near the edges the fit misses a point that is left out of it by about 1 meV, on average.", "The bands have a gap of 6.76 eV, against a gap of 5.69 eV in r²SCAN.", "These bands leave out spin–orbit coupling, which in so large a cell could need more than the 108 GiB of memory that we gave a run. It would change the coefficient wherever it splits or moves a band's edge. In the DFT code's r²SCAN, the bands have a gap of 5.69 eV with it, and a gap of 5.69 eV without.", "The sums count the calculated bands' states within 1.2 eV of the band edges, with BoltzTraP2's limit on the Fermi function's argument (fd._FD_XMAX) set to 60. For the second set, our script finds the mean squared velocity at each energy in bins of 0.005 meV, on up to eight randomly shifted k-meshes.", "BoltzTraP2 interpolated the bands from 378 k-points that symmetry leaves distinct, and misses further points near the edges by about 1 meV. The crystal's lattice planes lie up to 18.2 Å apart, so each k-point near a band edge was put on a line of 16 across the zone, at right angles to those planes. As a check, the sums were repeated with lines of half as many, and with a Fourier series that is smoother from one line to the next, each time with other random shifts. That changes the given tables of Seebeck coefficients and conductivities by 3% or less, with a coefficient's size taken as at least 86 μV/K and at most 500. Any that it changes by over 5%, or doesn't give, is null, as is an axis's coefficient wherever its conductivity is. So is any mass or power factor that rests on one, or itself changes by over 10%, or whose best doping isn't settled.", "The highest power factor is sought among the dopings of 10¹⁷ to 10²¹ per cm³ that give the coefficient the carriers' own sign, and leave the Fermi level within 0.5 eV of the gap. At 900 K it is still rising at one of those limits."]}, "run_times": {"this_property": ["r²SCAN single point with band energies, 4 runs (80 atoms, 12 k-points): from 15 s (bands at 4 k-points) to 51 s (bands at 51 k-points) on 16 vCPUs (AMD EPYC), summing to 2.1 min.", "Gaussian-process model of a hybrid's correction to the bands, 3 runs: 1 to 2 s each on 4 vCPUs (AMD EPYC), summing to 5 s.", "HSE06 single point with band energies, 5 runs (80 atoms, 6 k-points, bands at 6 k-points, light settings): 26 to 39 s each on 32 vCPUs (AMD EPYC), summing to 2.9 min.", "r²SCAN single point with band energies, 5 runs (80 atoms, 12 k-points): from 1.9 min to 6.6 min (both of those: bands at 62 k-points) on 16 vCPUs (Intel Xeon), summing to 18 min.", "BoltzTraP2, band interpolation and Boltzmann transport, 3 runs (80 atoms, 40 bands): from 39 s (210 irreducible k-points) to 72 s (378 irreducible k-points) on 4 vCPUs (AMD EPYC), summing to 2.8 min.", "Together these used 6.9 vCPU-hours."]}}